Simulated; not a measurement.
{"formula": "Ba(OH)F", "space_group": "Pmn2_1", "property": "effective masses", "method": {"name": "r²SCAN without spin–orbit coupling or phonons, as the bare bands' conductivity masses, averaged over each edge's carriers at 300 K", "program": "The DFT code and BoltzTraP2 26.3.1", "known_error": "We have no test on bands as narrow as its holes', whose masses depend strongly on the functional, and whose real carriers often hop as small polarons, while in our tests the electrons' masses of 12 semiconductors were 8% off HSE06's."}, "notes": ["A carrier's mass is the harmonic mean over directions.", "The distance to the next band is the least at one k-point, among the states within 0.1 eV of the edge.", "Coordinates of k are in the reciprocal axes of the conventional cell.", "The remaining notes are on the crystal's structure and ground state.", "The gap in r²SCAN is typically 20 to 30% too narrow, by our tests."], "values": {"electron_mass_mₑ": 0.51, "electron_masses_by_direction_mₑ": {"along c": 0.48, "along a": 0.52, "along b": 0.54}, "electron_density_of_states_mass_mₑ": 0.51, "effective_density_of_conduction_states_at_300_K_per_cm3": 9e+18, "conduction_bottom_at": "Γ", "distance_to_the_next_conduction_band_eV": 1.11, "hole_mass_mₑ": 12, "hole_masses_by_direction_mₑ": {"along a": 7.5, "along c": 17, "along b": 17}, "hole_density_of_states_mass_mₑ": 15, "effective_density_of_valence_states_at_300_K_per_cm3": 1.4e+21, "valence_top_at": "zone-boundary point k = (0.5, 0, 0.5)", "distance_to_the_next_valence_band_eV": 0.0}, "structure": {"cell": {"a": 4.163, "b": 6.197, "c": 5.419}, "sites": [["Ba", "2a", 0, 0.2475, 0], ["O", "2a", 0, 0.8551, 0.2094], ["H", "2a", 0, 0.7709, 0.0585], ["F", "2a", 0, 0.6171, 0.7575]], "relaxed_in": "r²SCAN", "starting_structure": "a calculated one, made by putting other elements into a structure from the Materials Project or the Crystallography Open Database and relaxing it with the learned potential PET-OMat"}, "ground_state": {"method": "r²SCAN", "program": "dft", "energy_above_hull_meV_per_atom": 60, "magnetic_order": "none"}, "notes_on_the_results": {"notes": ["Two bands meet at the valence top, to within 5 meV."]}, "run_times": {"this_property": ["r²SCAN single point with band energies, 2 runs (8 atoms, 72 k-points): 16 s (bands at 81 k-points) and 19 s (bands at 92 k-points) on 4 vCPUs (Intel Xeon).", "r²SCAN single point with band energies, 3 runs (8 atoms, 72 k-points): from 9 s (bands at 294 k-points) to 13 s (bands at 320 k-points) on 16 vCPUs (Intel Xeon), summing to 34 s.", "BoltzTraP2, band interpolation and Boltzmann transport (8 atoms, 5 bands, 427 irreducible k-points): 7 s on 4 vCPUs (AMD EPYC).", "Together these used 12 vCPU-minutes."]}}